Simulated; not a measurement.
{"formula": "Ba4YCu3O9", "space_group": "Pm-3n", "property": "band gap", "method": {"name": "HSE06, without phonons or spin–orbit coupling", "program": "dft", "known_error": "In our tests HSE06 closed several narrow gaps, of up to 0.3 eV, and an optical one of 0.75 eV. A zero can also be false where the real crystal has a lower symmetry."}, "notes": ["The calculation keeps the crystal's symmetry, so it could miss a gap that needs orbitals or charges to order, or atoms to pair."], "caution": "The crystal's structure or ground state is in some doubt; see the notes after the results.", "structure": {"cell": {"a": 8.067}, "sites": [["Ba", "8e", 0.25, 0.25, 0.25], ["Y", "2a", 0, 0, 0], ["Cu", "6b", 0, 0.5, 0.5], ["O", "6c", 0.25, 0, 0.5], ["O", "12f", 0.2739, 0, 0]], "relaxed_in": "r²SCAN", "starting_structure": "a calculated one from the Materials Project"}, "values": {"band_gap_eV": 0.0}, "ground_state": {"method": "r²SCAN", "program": "dft", "energy_above_hull_meV_per_atom": 0, "band_gap_eV": 0.0, "magnetic_order": "none"}, "notes_on_the_results": {"notes": ["The remaining notes are on the crystal's structure and ground state.", "By the formula's charges, there are holes on its Cu or its anions, which r²SCAN may spread too far. So the real crystal may have moments or a gap, as most other salts with such holes do in our calculations."]}, "run_times": {"this_property": ["HSE06 single point with band energies (34 atoms, 32 k-points, bands at 2 k-points): 63 s on 32 vCPUs (Intel Xeon).", "HSE06 single point (34 atoms, 32 k-points): 50 s on 16 vCPUs (Intel Xeon).", "Together these used 47 vCPU-minutes."]}}